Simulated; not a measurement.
{"formula": "La4MgCo", "space_group": "C2/c", "property": "magnetic ground state among collinear orders", "method": {"name": "r²SCAN", "program": "dft", "known_error": "On metals of V to Ni other than oxides and halides in our tests, it told rightly whether a magnet has a net moment or is an antiferromagnet in 82 of 96, made strong magnets' net moments 14% too large on average, and gave moments to 13 of 22 that have no magnetic order. Its competing phases and elements may have used any of our builds. Put on one zero, their energies agreed within 0.13 meV per atom in nine of ten, but about one magnetic run in fifty ended in another state."}, "notes": ["The moments are spins alone, and a site's is that within a sphere whose radius is about 0.4 of its atom's shortest bond.", "A label such as La1 counts that element's sites, in the structure's order.", "The polarisation is averaged over about 0.1 eV.", "Moments that are too large can reverse the polarisation's sign, as they do in iron.", "r²SCAN puts the magnetic metals Cr, Fe and Co too low in energy beside many of their compounds, so one that has been made can seem unstable, most of all where that element is among its competing phases.", "In our tests r²SCAN made most magnetic metals' net moments too large, a few by over half. A weak moment can be several times too large, and even a large one may not be real."], "caution": "Some of these results are doubtful; see the notes after them.", "structure": {"cell": {"a": 9.475, "b": 13.005, "c": 6.301, "beta": 107.42}, "sites": [["La", "8f", 0.1104, 0.1532, 0.0481], ["La", "8f", 0.2173, 0.4042, 0.3894], ["Mg", "4e", 0, 0.6186, 0.25], ["Co", "4e", 0, -0.0018, 0.25]], "relaxed_in": "r²SCAN", "starting_structure": "a calculated one from the Alexandria database"}, "values": {"magnetic_order": "ferromagnetic", "kind_of_order_is_decided_in_this_method": true, "net_moment_μB_per_formula_unit": 0.56, "magnetisation_T": 0.035, "site_moments_μB": {"La1": -0.06, "Co": 0.91}, "spin_polarisation_at_fermi_level_percent": 10, "list_of_orders": [{"order": "parallel spins", "energy_meV_per_magnetic_atom": 0}, {"order": "spins opposed in none of the Co–Co pairs at 3.15 Å and half at 8.05 Å", "energy_meV_per_magnetic_atom": 10.1}, {"order": "spins opposed in none of the Co–Co pairs at 3.15 Å and all at 8.05 Å", "energy_meV_per_magnetic_atom": 10.2}, {"order": "spins opposed in half of the Co–Co pairs at 3.15 Å and all at 8.05 Å (0.5 μB on Co)", "energy_meV_per_magnetic_atom": 60}, {"order": "spins opposed in all of the Co–Co pairs at 3.15 Å and all at 8.05 Å (0.5 μB on Co)", "energy_meV_per_magnetic_atom": 65}]}, "ground_state": {"method": "r²SCAN", "program": "dft", "energy_above_hull_meV_per_atom": 60}, "notes_on_the_results": {"notes": ["By their coarse meshes of k-points, the list's energies can be several meV off.", "The crystal's relaxation moved far from the starting structure.", "Another structure of this formula, one from the Materials Project in space group F-43m, lies 41 meV per atom below the crystal.", "This is the lowest state found from 15 collinear starts. The list's distances and energies, per Co, are from rougher runs with fewer k-points, on the structure relaxed from parallel spins. With the full k-points, and relaxed only where that promised a gain, the best other state lies 10.9 meV per Co higher. The list leaves out further states, from +62 up."]}}